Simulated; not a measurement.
{"material": "Pm-3m ZrRh₃(111) on P6₃/mmc Ti₃SiC₂(0001)", "family": "joints between two conductors", "design": {"substrate": "Ti3SiC2", "film": "ZrRh3", "fit": 1}, "method": "One abrupt interface between two stoichiometric slabs in vacuum, at 0 K, with the film strained to the substrate. Indices are on the axes of each space group's standard setting. Each crystal was relaxed beforehand in r²SCAN+rVV10 in VASP. The learned potential PET-MAD ranked its faces and endings, and with D3 chose the arrangement, and but for magnetic metals and some other magnets set the film's thinning and inner displacements and each slab's far face, which DFT holds as they are. r²SCAN+rVV10 in our DFT code (PAW, 480 eV, dipole correction) relaxed up to 6 Å on each side of the interface, and the same atoms of each slab alone, for up to three pairs of endings. The values are those of the pair with the highest work of separation less the cost of its two cuts, which is the potential's less what the bare slabs gain in DFT.", "check_against_measurements": {"summary": "The works were compared with published values for 30 pairs. The 6 pairs of solid elements, whose values rest on estimated surface energies, were 0.27 J/m² off (root mean square), but the 24 of a metal on a carbide, nitride or boride, mostly measured as liquid drops and then raised by 28% (the median by which the solid metals' calculated surface energies exceed their liquids' measured surface tensions), were 1.3 J/m² too high on average, and their differences hardly beat predicting none (1.15 against 1.26 J/m²). The work functions of 41 faces, nearly all of elements, were 0.31 eV off, and 0.11 eV too low on average. Works between other compounds, and the distance, are unchecked. About a fifth of the library was added after this comparison: most of its magnets, ordered alloys and semimetals, every crystal of over 24 atoms, and those with Pr, Nd or a noble gas.", "properties": {"work of separation": {"bar": "missed, with an error in a change of 1.18 J/m², against a bar of 0.45 and 1.44 for predicting no change", "least_change_taken_as_resolved": "1.45 J/m²"}, "contact potential": {"bar": "missed, with an error in a change of 0.41 eV, against a bar of 0.30 and 0.82 for predicting no change", "least_change_taken_as_resolved": "0.45 eV"}}}, "warnings": ["Nothing tests how far the two crystals would react in time, or whether this interface could be grown. Other faces, endings or oxygen contents can give very different values."], "substrate": {"formula": "Ti3SiC2", "space_group": "P6_3/mmc", "lattice_lengths_A": [3.066, 3.066, 17.651], "face": "(0001)", "cells_in_the_ending": 1, "outer_planes_before_relaxing": "Si, Ti at 2.0 Å", "on_the_relaxed_bare_face": "each element's outermost atom lies at a depth of 0.0 Å for Si, 2.2 Å for Ti and 3.4 Å for C", "bare_work_function_eV": 4.95}, "film": {"formula": "ZrRh3", "space_group": "Pm-3m", "lattice_lengths_A": [3.922, 3.922, 3.922], "face": "(111)", "cells_in_the_ending": 1, "outer_planes_before_relaxing": "ZrRh₃, ZrRh₃ at 2.3 Å", "on_the_relaxed_bare_face": "each element's outermost atom lies at a depth of 0.0 Å for Rh and 0.0 Å for Zr", "note": "The lattice lengths are the unstrained crystal's, and the bare levels the strained film's.", "bare_work_function_eV": 4.64}, "fit": "1 cell of ZrRh₃(111) on 3 of Ti₃SiC₂(0001), with [1-10] along [1-100], in 24.4 Å² and 60 atoms; the film is strained by −4.2% and −4.2% in the plane and +2.6% along its normal", "values": {"work_of_separation_J_per_m2": 5.15, "shortest_distance_across_A": 2.34, "contact_potential_eV": -0.31}, "standard_errors": {"contact_potential_eV": 0.06, "shortest_distance_across_A": 0.08}, "definitions": {"work_of_separation_J_per_m2": "The energy to part the interface into two relaxed slabs, with the film still strained.", "shortest_distance_across_A": "The shortest distance between an atom of the substrate and one of the film.", "contact_potential_eV": "The film's work function less the substrate's, on the bare faces that join.", "standard_errors": "Rough allowances for tied endings, a field in a slab, charge in r²SCAN's bands or a semimetal's gap on the k-mesh. They aren't statistical, and leave out the method's own error."}, "search": ["the learned potential PET-MAD, with D3's dispersion, relaxed 32 placings of 2 pairs of endings, and has a work of separation of 5.24 J/m² for this one", "Ti₃SiC₂ ends, before relaxing and in one cell of its face, in Si, Ti at 2.0 Å", "ZrRh₃ ends, before relaxing and in one cell of its face, in ZrRh₃, ZrRh₃ at 2.3 Å"], "other_endings": ["in the same DFT with Ti₃SiC₂ ending in Ti, C at 1.1 Å, Ti at 2.4 Å, which ranks 0.04 J/m² behind: contact potential −0.19 eV and work of separation 5.16 J/m², with a bare work function of 4.83 eV for Ti₃SiC₂ and Rh–Ti nearest across (its joined cell's furthest atom, of Zr, moved 0.30 Å)", "another pair of endings ties with the first, in this ranking or in the potential's alone, so its values could have come first"], "bonding": "shortest distance across 2.34 Å (Rh–Si, the film's atom first); contacts within 1.17 times their covalent radii and 0.7 Å of both atoms' shortest: Rh–Si 28.7 per nm² at 2.34–2.50 Å, Zr–Si 8.2 per nm² at 2.86–2.98 Å", "structure": {"cell_A": [[0.0, 5.311, 0.0], [-4.599, -2.655, 0.0], [0.0, 0.0, 43.2]], "symbols": "Ti C Ti C Ti Si Ti C Ti C Ti Si Ti C Ti C Ti Si Ti C Ti C Ti Si Ti C Ti C Ti Si Ti C Ti C Ti Si Zr Rh Rh Rh Zr Rh Rh Rh Zr Rh Rh Rh Zr Rh Rh Rh Zr Rh Rh Rh Zr Rh Rh Rh", "substrate_atoms": 36, "positions_from_the_learned_potential_A": [[-1.54, 0.88, 7.0], [-3.07, 1.77, 8.05], [-3.07, 0.0, 9.36], [-1.53, 0.88, 10.64], [-3.07, 1.77, 11.74], [-3.07, 0.0, 13.76], [-3.07, 1.77, 15.78], [-1.53, 0.89, 16.89], [-3.07, -0.01, 18.18], [-3.06, 1.81, 19.46], [-1.54, 0.88, 20.5], [-3.08, 0.59, 22.58], [-3.07, -1.77, 7.0], [-0.0, 1.77, 8.05], [-0.0, 0.0, 9.36], [-3.07, 3.54, 10.64], [-4.6, -0.89, 11.74], [0.0, 0.0, 13.76], [-4.6, -0.89, 15.78], [-3.07, -1.77, 16.89], [-4.58, 2.66, 18.18], [-4.57, -0.9, 19.45], [-3.08, -1.75, 20.68], [-0.69, -0.35, 22.71], [-0.0, 3.54, 7.0], [-1.53, 4.42, 8.05], [-1.54, 2.66, 9.36], [-4.6, 0.88, 10.64], [-1.53, 4.43, 11.74], [-1.53, 2.66, 13.76], [-1.53, 4.43, 15.78], [0.0, 3.54, 16.89], [-1.55, 2.66, 18.18], [-1.57, -0.9, 19.46], [-4.59, 0.89, 20.5], [-0.76, 2.21, 22.58], [-3.86, -0.34, 36.19], [-1.56, 0.99, 36.2], [-1.56, 3.65, 36.2], [-3.87, 2.32, 36.2], [-0.8, -0.34, 33.92], [-3.1, -1.66, 33.91], [-3.1, 0.99, 33.92], [-0.8, 2.32, 33.92], [-2.33, 2.32, 31.61], [-0.04, 3.65, 31.61], [-0.04, 0.99, 31.61], [-2.33, -0.34, 31.61], [-3.87, -0.34, 29.34], [-1.57, 0.99, 29.3], [-1.57, 3.65, 29.3], [-3.87, 2.32, 29.3], [-0.79, -0.33, 26.95], [-3.1, -1.66, 27.01], [-3.1, 0.97, 27.0], [-0.79, 2.32, 27.0], [-2.36, 2.32, 24.87], [-0.01, 3.6, 24.51], [-0.01, 1.0, 24.55], [-2.33, -0.37, 24.58]], "relaxed_positions_A": [[-1.54, 0.88, 7.0], [-3.07, 1.77, 8.05], [-3.07, 0.0, 9.36], [-1.53, 0.88, 10.64], [-3.07, 1.77, 11.74], [-3.07, 0.0, 13.76], [-3.07, 1.77, 15.78], [-1.53, 0.89, 16.89], [-3.07, -0.0, 18.17], [-3.07, 1.81, 19.45], [-1.53, 0.88, 20.52], [-3.05, 0.61, 22.59], [-3.07, -1.77, 7.0], [-0.0, 1.77, 8.05], [-0.0, 0.0, 9.36], [-3.07, 3.54, 10.64], [-4.6, -0.89, 11.74], [0.0, 0.0, 13.76], [-4.6, -0.89, 15.78], [-3.07, -1.77, 16.89], [-4.59, 2.66, 18.17], [-4.57, -0.9, 19.44], [-3.07, -1.75, 20.63], [-0.72, -0.35, 22.72], [-0.0, 3.54, 7.0], [-1.53, 4.42, 8.05], [-1.54, 2.66, 9.36], [-4.6, 0.88, 10.64], [-1.53, 4.43, 11.74], [-1.53, 2.66, 13.76], [-1.53, 4.43, 15.78], [0.0, 3.54, 16.89], [-1.54, 2.66, 18.17], [-1.56, -0.9, 19.45], [-4.6, 0.89, 20.51], [-0.72, 2.17, 22.59], [-3.85, -0.38, 36.26], [-1.55, 0.94, 36.27], [-1.55, 3.6, 36.26], [-3.86, 2.27, 36.27], [-0.79, -0.38, 33.99], [-3.09, -1.71, 33.98], [-3.09, 0.94, 33.98], [-0.79, 2.27, 33.98], [-2.32, 2.27, 31.68], [-0.03, 3.6, 31.68], [-0.03, 0.95, 31.68], [-2.32, -0.38, 31.68], [-3.85, -0.38, 29.42], [-1.55, 0.94, 29.35], [-1.55, 3.61, 29.36], [-3.86, 2.27, 29.36], [-0.78, -0.38, 26.97], [-3.09, -1.69, 27.08], [-3.09, 0.93, 27.07], [-0.77, 2.28, 27.07], [-2.35, 2.3, 24.94], [-0.02, 3.6, 24.49], [-0.01, 0.98, 24.61], [-2.34, -0.38, 24.62]], "largest_force_eV_per_A": 0.057}, "notes_on_the_results": {"warnings": ["Alone, the slab of Ti₃SiC₂ has rearranged, moving an atom of Si by 1.4 Å, much as in the joined cell. Its bare levels are that slab's, and the work is measured against it."]}, "run_times": ["structure search with the learned potential PET-MAD and D3 (60 atoms): 148 s on 16 vCPUs (AMD EPYC).", "r²SCAN+rVV10 relaxation of a slab in our DFT code, 5 runs (24 to 60 atoms): 28 to 198 s each on 16 vCPUs (AMD EPYC, Intel Xeon).", "r²SCAN+rVV10 single point of a slab in our DFT code, 5 runs (24 to 60 atoms): 46 to 314 s each on 16 vCPUs (AMD EPYC, Intel Xeon)."]}